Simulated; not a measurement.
{"formula": "C7H10N6O8S", "space_group": "P-1", "property": "spin–orbit splittings at the band edges", "method": {"name": "r²SCAN with spin–orbit coupling", "program": "dft", "known_error": "In our tests on 11 semiconductors with no atom heavier than tellurium, r²SCAN's split-off energies were typically 5% under the measured ones (in Carrier and Wei, arXiv:cond-mat/0403409), while its gaps are usually too narrow, and its spin splittings have had only one test against measurement (Sakano et al., arXiv:1205.3005)."}, "notes": ["The bands, and so the gap, were made self-consistent with spin–orbit coupling, with no atom moved.", "The crystal has an inversion, which with time reversal keeps every level twofold, so no band's spins are split.", "Coordinates of k are in the reciprocal axes of the conventional cell."], "caution": "The crystal's structure or ground state is in some doubt; see the notes after the results.", "structure": {"cell": {"a": 6.876, "b": 9.791, "c": 9.958, "alpha": 94.56, "beta": 102.69, "gamma": 110.07}, "sites": [["C", "2i", -0.0033, 0.0122, 0.2172], ["C", "2i", 0.0057, 0.2254, 0.7272], ["C", "2i", 0.0736, 0.1403, 0.8179], ["C", "2i", 0.1364, 0.8437, 0.4002], ["C", "2i", 0.1392, 0.0813, 0.3451], ["C", "2i", 0.2241, 0.0031, 0.4461], ["C", "2i", 0.3767, 0.7987, 0.1285], ["H", "2i", 0.0624, 0.9233, 0.853], ["H", "2i", 0.0707, 0.3446, 0.7544], ["H", "2i", 0.2635, 0.5349, 0.0961], ["H", "2i", 0.2435, 0.534, 0.2618], ["H", "2i", 0.3036, 0.5631, 0.6344], ["H", "2i", 0.3475, 0.6199, 0.7923], ["H", "2i", 0.4168, 1.008, 0.1016], ["H", "2i", 0.4657, 0.5196, 0.2247], ["H", "2i", 0.4414, 0.0085, 0.7352], ["H", "2i", 0.4696, 0.2279, 0.6752], ["O", "2i", 0.1639, 0.3041, 0.279], ["O", "2i", 0.1912, 0.6291, 0.4416], ["O", "2i", 0.2556, 0.795, 0.6189], ["O", "2i", 0.2634, 0.1371, 0.0373], ["O", "2i", 0.3026, 0.349, 0.9732], ["O", "2i", 0.2947, 0.3046, 0.4974], ["O", "2i", 0.34, 0.5384, 0.7266], ["O", "2i", 0.3637, 0.0643, 0.5575], ["N", "2i", 0.199, 0.7515, 0.4922], ["N", "2i", 0.2047, 0.2398, 0.3763], ["N", "2i", 0.2225, 0.2134, 0.9508], ["N", "2i", 0.3479, 0.5679, 0.2006], ["N", "2i", 0.4455, 0.7221, 0.2236], ["N", "2i", 0.4647, 0.9446, 0.1662], ["S", "2i", 0.1991, 0.7144, 0.9728]], "relaxed_in": "r²SCAN+rVV10", "starting_structure": "a measured one from the Crystallography Open Database"}, "values": {"r²SCAN_gap_without_the_coupling_eV": 1.75, "r²SCAN_gap_with_the_coupling_eV": 1.75, "valence_top_at": "near k = (−0.5, 0.17, 0.58)", "conduction_bottom_at": "near k = (−0.21, 0.54, 0.21)", "valence_spin_splitting_meV": 0, "valence_spin_splitting_coefficient_α_eV_Å": 0, "conduction_spin_splitting_meV": 0, "conduction_spin_splitting_coefficient_α_eV_Å": 0}, "ground_state": {"method": "r²SCAN+rVV10", "program": "dft", "energy_above_hull_meV_per_atom": 467, "magnetic_order": "none"}, "notes_on_the_results": {"notes": ["Without the coupling, neither edge is a threefold level that lies clear of the other bands, so no split-off energy is given.", "The remaining notes are on the crystal's structure and ground state.", "Its volume ends 7% smaller than in the measured structure from which it began. The calculation leaves out thermal and zero-point expansion.", "In our tests on crystals of molecules, so narrow a gap in r²SCAN+rVV10 was typically 25 to 40% narrower than HSE06's, which may itself be too narrow."]}, "run_times": {"this_property": ["r²SCAN single point, 2 runs (64 atoms): 14 s (18 k-points) and 47 s (72 k-points) on 16 vCPUs (Intel Xeon).", "r²SCAN single point with band energies, 3 runs (64 atoms, 18 k-points): from 24 s (bands at 15 k-points) to 62 s (bands at 78 k-points) on 16 vCPUs (Intel Xeon), summing to 2.1 min.", "r²SCAN+SOC single point with band energies (64 atoms, 18 k-points, with a search for the band edges over many further k-points): 49 s on 16 vCPUs (Intel Xeon).", "Together these used 62 vCPU-minutes."]}}